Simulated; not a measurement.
{"series": "ZrO2 with 2 X on cation sites, in a cell of 32 formula units, as a (111) film at +1% strain", "what_changes": "the element X", "about": "These values are gathered from the members' own records, and the series may have further members that aren't given here. A pair of members is compared in the methods that have both. The methods disagree on it if two put it in opposite orders, each by more than any stated margin, and it's otherwise too close to tell if one is within that margin. Signs are counted likewise. A percentage is null where the mean size is within the margin. Agreement between methods doesn't show that they're right.", "quantities": [{"quantity": "the monoclinic (P2₁/c) phase's energy over that of the polar phase in the film's named orientation, in meV per formula unit"}, {"quantity": "the tetragonal (P4₂/nmc) phase's energy over that of the polar phase in the film's named orientation, in meV per formula unit"}, {"quantity": "the best-oriented polar phase's energy over that of the polar phase in the film's named orientation, in meV per formula unit"}, {"quantity": "the polar phase's gap, in eV", "methods_and_checks": ["DFT, from structures that the learned potential PET-MAD proposed. Each semilocal functional has its own relaxations, and any other method is a single point on those of r²SCAN+rVV10. A film is a bulk cell, strained from its own composition's stress-free polar phase. The gap counts a defect's level. The nearest checks against measurements follow. The HSE06 gap, against a film of Hf0.5Zr0.5O2: 6% too high on 1 value (mark 10%). This met our marks."], "agreement": {"margin": 0.03, "all methods": {"on_each_pair's_order": {"agree": 5, "disagree": 1}}}}, {"quantity": "the barrier to uniform reversal by the tetragonal structure, in meV per formula unit"}, {"quantity": "the barrier to uniform reversal across the cation planes, in meV per formula unit"}, {"quantity": "the barrier on the lowest free path found, in meV per formula unit"}, {"quantity": "the polarisation that reverses by the tetragonal structure, in μC/cm²", "methods_and_checks": ["DFT, from structures that the learned potential PET-MAD proposed. Each semilocal functional has its own relaxations, and any other method is a single point on those of r²SCAN+rVV10. A film is a bulk cell, strained from its own composition's stress-free polar phase. The nearest checks against measurements follow, for r²SCAN+rVV10. The polarisation by the tetragonal route, against spontaneous ones inferred from Y-doped HfO2 films: 12% off on 3 values (mark 20%). This met our marks. That polarisation, against √3 times the remanent one of (111) HfO2 films with Ce, Y or Zr: 2.1 times as large on 5 values (mark 20%); the changes are 46% off; 2 of 2 go the right way. This missed our marks. A remanent value counts only the part of a film that is polar and switches."]}, {"quantity": "the polarisation that reverses across the cation planes, in μC/cm²", "methods_and_checks": ["DFT, from structures that the learned potential PET-MAD proposed. Each semilocal functional has its own relaxations, and any other method is a single point on those of r²SCAN+rVV10. A film is a bulk cell, strained from its own composition's stress-free polar phase. The nearest checks against measurements follow, for r²SCAN+rVV10. The polarisation by the tetragonal route, against spontaneous ones inferred from Y-doped HfO2 films: 12% off on 3 values (mark 20%). This met our marks. That polarisation, against √3 times the remanent one of (111) HfO2 films with Ce, Y or Zr: 2.1 times as large on 5 values (mark 20%); the changes are 46% off; 2 of 2 go the right way. This missed our marks. A remanent value counts only the part of a film that is polar and switches."]}]}